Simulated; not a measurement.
{"formula": "N2S4O2", "space_group": "P-1", "property": "orbital make-up of the electronic states", "method": {"name": "r²SCAN+rVV10, with Löwdin's projections of the states", "program": "our DFT code", "known_error": "In our tests on 61 crystals, our DFT code and VASP agreed within 0.05 eV on a centre and 1 point on a share nine times in ten, but another choice of orbitals often changes a share by 10 to 60% of itself, and typically moves a centre by 0.1 eV, or by 0.3 for an early metal's d and 0.7 for a metal's p."}, "notes": ["Our DFT code projects the states on free atoms' orbitals, made orthogonal by Löwdin's method, and our own script averages over energy, so counts and shares are approximate.", "A shell's centre is the mean energy of the middle 80% of its filled states, over all its element's atoms, and its marks are the means around their 10% and 90% points. Its count includes its share of the bonds, so a formally empty shell has one too.", "What a shell has below the lowest energy that is counted, as in the 2s bands of N, O and F, is left out, so its count can be short.", "Energies are from the valence-band top, and states are counted down to −12 eV. A shell may have gaps between its marks, so its centre is a mean and needn't be a level. Weight in a distant band can pull a mark far out, and the centre too.", "The shares of the highest filled and the lowest empty state are means over any states that are degenerate with them. Those within 0.3 eV can differ, since a flatter band nearby can outweigh that state.", "The rest of the states lies in shells that aren't named, such as most elements' outer s, or in no orbital, as between the atoms.", "The remaining notes are on the crystal's structure and ground state.", "In a crystal of molecules, the gap in r²SCAN+rVV10 was typically 35 to 45% narrower than by G₀W₀ in our tests."], "values": {"filled_shells": {"N 2p": {"electrons_per_atom": 3.4, "centre_eV": -3.78, "lower_mark_eV": -6.9, "upper_mark_eV": -1.0}, "S 3p": {"electrons_per_atom": 3.0, "centre_eV": -4.03, "lower_mark_eV": -7.5, "upper_mark_eV": -0.4}, "O 2p": {"electrons_per_atom": 4.7, "centre_eV": -3.66, "lower_mark_eV": -7.1, "upper_mark_eV": -1.0}}, "shares_within_0.3_eV_of_the_valence_band_top_percent": {"S 3p": 64, "O 2p": 19, "N 2p": 12, "the rest": 6}, "shares_within_0.3_eV_of_the_conduction_band_bottom_percent": {"S 3p": 49, "N 2p": 28, "O 2p": 16, "the rest": 7}, "shares_of_the_highest_filled_state_percent": {"S 3p": 63, "O 2p": 20, "N 2p": 12, "the rest": 5}, "shares_of_the_lowest_empty_state_percent": {"S 3p": 48, "N 2p": 29, "O 2p": 16, "the rest": 8}}, "structure": {"cell": {"a": 4.067, "b": 7.715, "c": 10.22, "alpha": 111.4, "beta": 92.95, "gamma": 101.88}, "sites": [["N", "2i", 0.1452, 0.1796, 0.221], ["N", "2i", 0.2207, 0.8501, 0.3714], ["S", "2i", -0.0065, 0.7925, 0.2144], ["S", "2i", 0.1185, 0.7515, 0.4749], ["S", "2i", 0.2711, 0.9783, 0.1396], ["S", "2i", 0.2596, 0.3605, 0.1887], ["O", "2i", 0.1952, 0.4018, 0.5716], ["O", "2i", 0.4854, 0.3512, 0.0801]], "relaxed_in": "r²SCAN+rVV10", "starting_structure": "a calculated one from the Materials Project"}, "ground_state": {"method": "r²SCAN+rVV10", "program": "our DFT code", "energy_above_hull_meV_per_atom": 298, "magnetic_order": "none"}, "run_times": {"this_property": ["Our DFT code, r²SCAN+rVV10 single point with density of states (16 atoms, 84 k-points, 672-point k-mesh for the density of states): 50 s on 16 vCPUs (Intel Xeon)."]}}